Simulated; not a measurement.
{"formula": "Fe2RhPt", "space_group": "P4/mmm", "property": "magnetic moments under pressure", "method": {"name": "r²SCAN, from cells of slightly less and more volume with the shape and atoms relaxed, at 0 K", "program": "dft", "known_error": "In our tests of r²SCAN on three strongly magnetic metals, the net moment's fall with pressure was within 12% of the measured one in two of them, but three times too small in YFe₂, and in 29 crystals whose d ln m/d ln V was 1 or more, another meta-GGA found no magnetic order in half, and typically differed by a factor of two in the rest."}, "notes": ["The values leave out spin–orbit coupling.", "The remaining notes are on the crystal's structure and ground state.", "r²SCAN puts the magnetic metals Cr, Fe and Co too low in energy beside many of their compounds, so one that has been made can seem unstable, most of all where that element is among its competing phases.", "r²SCAN can give a metal moments that are too large, or that the real one lacks, and can choose the wrong order."], "values": {"log_moment_slope_with_log_volume": 0.47, "hydrostatic_bulk_modulus_GPa": 214}, "structure": {"cell": {"a": 3.95, "c": 3.47}, "sites": [["Fe", "2e", 0, 0.5, 0.5], ["Rh", "1a", 0, 0, 0], ["Pt", "1c", 0.5, 0.5, 0]], "relaxed_in": "r²SCAN", "starting_structure": "a calculated one from the Alexandria database"}, "ground_state": {"method": "r²SCAN", "program": "dft", "energy_above_hull_meV_per_atom": 13, "magnetic_order": "antiferromagnetic"}, "notes_on_the_results": {"notes": ["With 2% less and more volume (steps of 0.02 in ln V), and the shape and atoms relaxed, in the same magnetic order, the pressure changes by +4.48 and −4.08 GPa, which is a bulk modulus of 214 GPa. Each 1% of volume changes a by 0.38% and c by 0.24%.", "The integral of the spin density's size, which is 1.79 μB per atom, changes by −0.96% when squeezed and by +0.91% when stretched, so d ln m/d ln V is 0.47."]}, "run_times": {"this_property": ["r²SCAN relaxation in a fixed cell, 5 runs (8 atoms, 810 k-points, spin-polarised, 1 step): 9 to 13 s each on 16 vCPUs (AMD EPYC), summing to 53 s."]}}